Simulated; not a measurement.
{"formula": "Mn2CoAl", "space_group": "F-43m", "property": "surface energy and work function", "of": {"face": "(1 0 0)", "terminations": ["MnAl, with MnCo at 1.46 Å beneath it as cut", "MnCo, with MnAl at 1.46 Å beneath it as cut"]}, "method": {"name": "r²SCAN on a slab", "program": "dft", "known_error": "In our r²SCAN tests on four faces of Fe and Ni, work functions were 0.25 to 1.0 eV too low, and Fe's mean surface energy matched measurement; other magnets' are untested."}, "notes": ["The slab was started in the crystal's magnetic order, and no other was tried at the face.", "The surface stress is rough: in our test on one face of a metal, it went from 0.8 to 1.9 N/m with the mesh and the thickness.", "The moments are sizes, for each element's outermost atoms, however deep those lie. Each is within a sphere whose radius is about 0.4 of its atom's shortest bond, so a change in that bond at the face changes the value by that alone.", "The cut breaks 23.5 Mn–Al (2.53 to 2.92 Å), 23.5 Mn–Co (2.53 to 2.92 Å), 11.7 Co–Al (2.53 Å) and 11.7 Mn–Mn (2.53 Å) bonds per nm², for the two new faces together.", "The slab's two sides differ, so its energy and stress are their means, and any pair of numbers is in the order of the terminations.", "The slab is bare and stoichiometric. A learned potential (PET-OMat) chose its cut and starting positions, from which r²SCAN relaxed it, with its middle held. A reconstruction may have been missed, and no other thickness was tried.", "The remaining notes are on the crystal's structure and ground state.", "A real form can lie above another if it is made at high pressure or temperature. DFT can also misrank two forms, as r²SCAN puts rutile above anatase, and hcp Co above bcc.", "r²SCAN puts the magnetic metals Cr, Fe and Co too low in energy beside many of their compounds, so one that has been made can seem unstable, most of all where that element is among its competing phases.", "r²SCAN can give a metal moments that are too large, or that the real one lacks, and can choose the wrong order.", "r²SCAN's large moments on Mn made several metals' volumes over 5% too large in our tests."], "caution": "The crystal's structure or ground state is in some doubt; see the notes after the results.", "values": {"mean_surface_energy_J_per_m2": 2.22, "work_function_eV": [3.99, 3.88], "mean_tensile_surface_stress_averaged_over_directions_N_per_m": 2.6, "outer_atoms_move_out_from_slab_middle_A": [{"Mn": 0.1, "Al": 0.02}, {"Mn": 0.29, "Co": 0.0}], "moment_within_spheres_of_topmost_atoms_μB": [{"Mn": 3.95, "Co": 1.4}, {"Mn": 4.24, "Co": 1.62}], "their_moment_within_spheres_in_the_crystal_μB": [{"Mn": 3.37, "Co": 1.47}, {"Mn": 2.79, "Co": 1.47}]}, "structure": {"cell": {"a": 5.837}, "sites": [["Mn", "4a", 0, 0, 0], ["Mn", "4c", 0.25, 0.25, 0.25], ["Co", "4b", 0.5, 0.5, 0.5], ["Al", "4d", 0.75, 0.75, 0.75]], "relaxed_in": "r²SCAN", "starting_structure": "a calculated one from the Materials Project", "slab": {"atoms": 16, "thickness_A": 11.7, "surface_cell": {"a": 4.13, "b": 4.13, "gamma": 90.0}}}, "ground_state": {"method": "r²SCAN", "program": "dft", "energy_above_hull_meV_per_atom": 29, "magnetic_order": "ferrimagnetic"}, "notes_on_the_results": {"notes": ["The remaining notes are on the crystal's structure and ground state.", "The crystal lies 29 meV per atom above another structure of this formula, one from our own calculations in space group Fm-3m."]}, "run_times": {"this_property": ["The learned potential PET-OMat, first guess at the structure, which DFT may not use (4 atoms): 10 s on 4 vCPUs (AMD EPYC).", "The learned potential PET-OMat, screening and relaxations of candidate slabs, 3 runs (at most 96 atoms): from 19 s (1 face) to 52 s (7 faces) on 16 vCPUs (Intel Xeon), summing to 98 s.", "r²SCAN relaxation in a fixed cell, 4 runs (spin-polarised, cell with vacuum): from 3.5 min (16 atoms, 81 k-points, 4 steps) to 43 min (32 atoms, 54 k-points, 6 steps) on 16 vCPUs, summing to 62 min.", "r²SCAN single point, 5 runs (spin-polarised): from 99 s (16 atoms, 196 k-points, cell with vacuum) to 10 min (32 atoms, 112 k-points, cell with vacuum) on 16 vCPUs, summing to 28 min.", "r²SCAN single point, 3 runs (4 atoms, spin-polarised): from 1.9 min (3,920 k-points) to 4.0 min (4,480 k-points) on 4 vCPUs (AMD EPYC), summing to 8.0 min.", "r²SCAN relaxation in a fixed cell, with its SCF unconverged (16 atoms, 81 k-points, spin-polarised, cell with vacuum, 2 steps): 2.1 min on 16 vCPUs (AMD EPYC).", "Together these used 26 vCPU-hours.", "These runs were for 4 cuts of its faces together."]}}